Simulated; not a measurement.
{"formula": "WCoPt", "space_group": "Imm2", "property": "plasma frequency and Fermi velocity", "method": {"name": "r²SCAN", "program": "The DFT code and BoltzTraP2 26.3.1", "known_error": "In our tests on 28 metals, its plasma frequencies missed the measured ones by 13% in the median and were mostly too high, most of all in the magnets Fe and FeSn, at 1.7 and 2.6 times the measured."}, "notes": ["BoltzTraP2 interpolated the bands from 1828 irreducible k-points. The sums over the Fermi surface are at 300 K, without spin–orbit coupling, averaged over magnetic domains. The plasma frequency is Drude's, unscreened. All electrons are taken to have one mean free path λ, which isn't calculated. Correlations that make electrons heavier are left out.", "These are the figures of the magnetic order that is given, and can change much with that order.", "The remaining notes are on the crystal's structure and ground state.", "r²SCAN puts the magnetic metals Cr, Fe and Co too low in energy beside many of their compounds, so one that has been made can seem unstable, most of all where that element is among its competing phases.", "r²SCAN can give a metal moments that are too large, or that the real one lacks, and can choose the wrong order."], "structure": {"cell": {"a": 2.748, "b": 3.694, "c": 8.173}, "sites": [["W", "2a", 0, 0, 0], ["Co", "2a", 0, 0, 0.3473], ["Pt", "2a", 0, 0, 0.6758]], "relaxed_in": "r²SCAN", "starting_structure": "a calculated one from the Alexandria database"}, "values": {"plasma_frequency_eV": 3.61, "rms_fermi_velocity_1e5_m_per_s": 3.61, "resistivity_times_mean_free_path_1e-16_ohm_m2": 15.5, "lowest_plasma_frequency_eV": 3.03, "highest_plasma_frequency_eV": 4.28, "resistivity_times_mean_free_path_along_best_axis_1e-16_ohm_m2": 10.9, "resistivity_times_mean_free_path_along_worst_axis_1e-16_ohm_m2": 21.8}, "ground_state": {"method": "r²SCAN", "program": "dft", "energy_above_hull_meV_per_atom": 95, "magnetic_order": "antiferromagnetic"}, "notes_on_the_results": {"notes": ["The plasma frequency is 4.28 eV along a, 3.41 along b and 3.03 along c, with a root mean square of 3.61. On their own k-mesh, these sums have 0.53 states per eV and atom at the Fermi level.", "The resistivity times λ is 10.9 × 10⁻¹⁶ Ω m² along a, 17.8 along b and 21.8 along c, with a harmonic mean of 15.5."]}, "run_times": {"this_property": ["r²SCAN single point with band energies, 6 runs (6 atoms, 3,200 k-points, spin-polarised): from 48 s (bands at 249 k-points) to 65 s (bands at 914 k-points) on 16 vCPUs (AMD EPYC), summing to 5.7 min.", "BoltzTraP2, band interpolation and Boltzmann transport, 3 runs (6 atoms, 8 bands): from 7 s (249 irreducible k-points) to 22 s (1,828 irreducible k-points) on 4 vCPUs (AMD EPYC), summing to 38 s.", "Together these used 93 vCPU-minutes."]}}